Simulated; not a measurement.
{"conductor": "NbAs (TaAs type)", "space_group": "I4_1md (109)", "shape": "a free-standing wire along [110]", "atoms_in_the_bare_cut's_repeat": "Nb10As10", "nominal_diameter_nm_at_r²SCAN's_lattice": 0.96, "series": ["The wires of NbAs (TaAs type) along [110]"], "about": "The ballistic conductance counts the channels that are open along the current, with the atoms at rest. It's the most that this perfect periodic structure could pass, with ideal contacts, and isn't a resistivity: a real line conducts far less once it's longer than a mean free path, and roughness can scatter its surface's states most.", "method": "Plane-wave PAW DFT in VASP, in r²SCAN, PBEsol, RPBE and PBEsol+SOC, at 450 eV, with the datasets As and Nb_pv, about 11 Å of vacuum and no dipole correction. The structure is r²SCAN's, and in PBEsol and RPBE it's scaled evenly to that method's own bulk volume, without being relaxed again. PBEsol+SOC adds spin–orbit coupling to PBEsol's converged potential, without further self-consistency. The self-consistent run, which gives the work function, has a Gaussian smearing of 0.06 eV, and k-points that span 60 Å or more. In its fixed potential we took the bands and their slopes at 51 k-points in r²SCAN, on a mesh that is 3 times as fine near the Fermi level. Our own script then continued each level linearly across its cell of that mesh, found the chemical potential at 300 K, and averaged the number of open channels over the electrons' energies. The bulk's values are calculated likewise, along the same direction, with our tests' finer mesh and shorter step, which may still leave them a few per cent too high. The nominal diameter and cross-section are those of a cylinder that holds the conductor's atoms at the bulk's mean volume for an atom. The excess energy is at 0 K, over as much of the bulk crystal as its atoms make. 1 fΩ m² is 10⁻¹⁵ Ω m², and one quantum is 77.5 µS.", "structure_found_by": "Of the round cuts of about this diameter through the crystal, we took the one that breaks the fewest bonds for its girth and keeps near the formula, by a count of bonds and not by DFT. It keeps r²SCAN's bulk lattice along its axis, in the shortest repeat. PBEsol relaxed all its atoms, both as cut and from a shaken start with no symmetry. The shaken one ended no lower, to within 7 meV, so r²SCAN then relaxed the other. Longer repeats and other packings weren't searched, so it needn't be the lowest form, and a real wire might reconstruct or break up. r²SCAN's relaxation has 0.1 eV of smearing, and k-points that span 40 Å or more. With those it also tried a start with parallel moments and one with mixed signs. No moment of 0.1 μB stayed that lowers the cell by 3 meV, so the final runs start with no spin. r²SCAN was also searched again with its final run's settings, from parallel and mixed moments, and the lowest settled state is taken if it's over 3 meV lower, in that method alone and with no further relaxation.", "tests": "Our sums gave free electrons' exact conductance within 1% in one, two and three dimensions, but they can miscount at a node or a small gap, usually upwards, unless the mesh there is very fine. Several metals' bulk conductances are within about 1% of those that a second code, our DFT code, gave by another method, and CoSi's and CuAl2's within 3%. A finer mesh moved most tested bulks' by at most about 1%. In six wires, of Cu, Ru, Mo, NiAl, CoSi and NbAs, a cutoff of 600 eV, 5 Å more vacuum or denser k-points in the self-consistent run moved r²SCAN's conductance by at most 1.3%, its excess energy by 0.2% and its work function by 0.09 eV (2%). Two other settings matter more. ", "lab_check": "The conductance hasn't been checked against measurements. The work functions missed our check, on 24 clean faces of ten elements, in films of 1.5 nm or more, against Derry, Kern and Worth's recommended values (as arXiv:1902.07811 quotes them). On average r²SCAN's were 0.28 eV (5.9%) off, PBEsol's 0.20 eV (4.2%) and RPBE's 0.41 eV (8.7%), mostly too low, where our mark was 5%. Their changes between faces were 38 to 43% off, against a mark of 35%, though about 89% had the right sign.", "doubts": ["Some of these results are doubtful; see the notes after them."], "results": {"r²SCAN": {"ballistic_conductance_along": {"[110]": {"in_quanta_of_2e2_over_h": 3.16, "per_area_of_the_cross_section_per_fOhm_m2": 0.338, "the_bulk's_per_fOhm_m2": 0.0521, "over_the_bulk's": 6.49, "quanta_with_the_chemical_potential_shifted_by_eV": {"-0.2": 3.88, "-0.1": 3.06, "+0.1": 3.95, "+0.2": 3.27}, "conductivity_over_the_bulk's_if_all_states_had_one_lifetime": 5.59}}, "density_of_states_at_the_chemical_potential_per_eV_and_atom_of_the_conductor": 0.496, "the_bulk's_density_of_states": 0.0445, "work_function_eV": 4.18, "excess_energy_eV_per_atom": 0.828, "excess_energy_per_nominal_surface_J_m2": 1.79}, "PBEsol": {"lengths_scaled_by": 0.9915, "ballistic_conductance_along": {"[110]": {"in_quanta_of_2e2_over_h": 3.5, "per_area_of_the_cross_section_per_fOhm_m2": 0.381, "the_bulk's_per_fOhm_m2": 0.0565, "over_the_bulk's": 6.75, "quanta_with_the_chemical_potential_shifted_by_eV": {"-0.2": 3.33, "-0.1": 3.18, "+0.1": 3.63, "+0.2": 3.65}, "conductivity_over_the_bulk's_if_all_states_had_one_lifetime": 4.89}}, "density_of_states_at_the_chemical_potential_per_eV_and_atom_of_the_conductor": 0.648, "the_bulk's_density_of_states": 0.0483, "work_function_eV": 4.25, "excess_energy_eV_per_atom": 0.898, "excess_energy_per_nominal_surface_J_m2": 1.98}, "RPBE": {"lengths_scaled_by": 1.0074, "ballistic_conductance_along": {"[110]": {"in_quanta_of_2e2_over_h": 3.38, "per_area_of_the_cross_section_per_fOhm_m2": 0.357, "the_bulk's_per_fOhm_m2": 0.0556, "over_the_bulk's": 6.42, "quanta_with_the_chemical_potential_shifted_by_eV": {"-0.2": 3.46, "-0.1": 3.18, "+0.1": 3.73, "+0.2": 3.91}, "conductivity_over_the_bulk's_if_all_states_had_one_lifetime": 5.06}}, "density_of_states_at_the_chemical_potential_per_eV_and_atom_of_the_conductor": 0.631, "the_bulk's_density_of_states": 0.0529, "work_function_eV": 4.06, "excess_energy_eV_per_atom": 0.697, "excess_energy_per_nominal_surface_J_m2": 1.49}, "PBEsol+SOC": {"lengths_scaled_by": 0.9915, "ballistic_conductance_along": {"[110]": {"in_quanta_of_2e2_over_h": 3.63, "per_area_of_the_cross_section_per_fOhm_m2": 0.396, "the_bulk's_per_fOhm_m2": 0.0474, "over_the_bulk's": 8.34, "quanta_with_the_chemical_potential_shifted_by_eV": {"-0.2": 3.36, "-0.1": 3.22, "+0.1": 3.57, "+0.2": 3.59}, "conductivity_over_the_bulk's_if_all_states_had_one_lifetime": 6.46}}, "density_of_states_at_the_chemical_potential_per_eV_and_atom_of_the_conductor": 0.648, "the_bulk's_density_of_states": 0.0473}}, "agreement_on_the_conductance_per_area": {"[110]": {"range_across_methods_as_percent_of_their_mean": 16, "it_is": "above the bulk's in every method"}}, "inside_the_wire": {"about": "In r²SCAN. The shares of the conductance along [110] weigh each state by its projections on the atoms' spheres, which favour d orbitals.", "a_bond_joins_atoms_of_the_ideal_cut_within_A": 3.16, "percent_of_the_bulk's_bonds_lost": 23, "mean_change_in_a_bond's_length_percent": 0.6, "widest_distance_across_between_nuclei_A": 8.0, "percent_of_atoms_that_lost_a_bond": 70, "percent_of_the_conductance_on_those": 80}, "structure_in_r²SCAN": {"repeat_A": [[4.9062, 0.0, 0.0]], "currents'_directions": {"[110]": [1.0, 0.0, 0.0]}, "atoms_A": [["Nb", 3.532, 6.183, 7.852], ["Nb", 1.374, 3.517, 7.851], ["As", 1.13, 5.928, 8.86], ["As", 3.776, 3.772, 8.86], ["As", -0.001, 4.85, 5.671], ["Nb", 2.453, 4.85, 5.54], ["Nb", 0.0, 4.85, 10.895], ["As", 2.315, 1.989, 5.635], ["As", 2.592, 7.711, 5.635], ["Nb", 1.006, 8.262, 7.945], ["Nb", 3.9, 1.438, 7.945], ["As", 1.4, 1.036, 8.923], ["As", 3.507, 8.665, 8.923], ["Nb", -0.152, 2.352, 5.69], ["Nb", 0.152, 7.348, 5.69], ["Nb", 2.415, 7.108, 10.79], ["Nb", 2.491, 2.592, 10.79], ["As", 2.453, 4.85, 11.964], ["As", 0.012, 7.7, 11.274], ["As", -0.012, 2.0, 11.274]]}, "notes_on_the_results": {"doubts": ["An atom moved by 0.7 Å from the ideal cut, so this has partly rebuilt itself, and may no longer have the named faces or the crystal's packing."]}, "run_times": ["r²SCAN relaxation of a bulk crystal, in VASP, 2 runs (4 atoms): 49 to 277 s each on 16 vCPUs (AMD EPYC).", "r²SCAN bands of a bulk crystal, in VASP (4 atoms): 8,225 s on 32 vCPUs (AMD EPYC).", "PBEsol relaxation of a bulk crystal, in VASP, 2 runs (4 atoms): 22 to 97 s each on 16 vCPUs (AMD EPYC, Intel Xeon).", "PBEsol bands of a bulk crystal, in VASP (4 atoms): 2,937 s on 32 vCPUs (AMD EPYC).", "RPBE relaxation of a bulk crystal, in VASP, 2 runs (4 atoms): 27 to 112 s each on 16 vCPUs (AMD EPYC, Intel Xeon).", "RPBE bands of a bulk crystal, in VASP (4 atoms): 5,113 s on 32 vCPUs (AMD EPYC).", "PBEsol bands with spin–orbit coupling of a bulk crystal, in VASP (4 atoms): 16,429 s on 32 vCPUs (AMD EPYC).", "PBEsol relaxation of a wire, in VASP, 2 runs (20 atoms): 1,019 to 1,205 s each on 32 vCPUs (AMD EPYC).", "r²SCAN relaxation of a wire, in VASP (20 atoms): 929 s on 32 vCPUs (Intel Xeon).", "r²SCAN single point of a wire, in VASP, 4 runs (20 atoms): 382 to 2,007 s each on 32 vCPUs (AMD EPYC, Intel Xeon).", "r²SCAN bands of a wire, in VASP (20 atoms): 1,279 s on 32 vCPUs (Intel Xeon).", "r²SCAN single point of a bulk crystal, in VASP (4 atoms): 190 s on 16 vCPUs (AMD EPYC).", "PBEsol bands of a wire, in VASP (20 atoms): 827 s on 32 vCPUs (Intel Xeon).", "PBEsol single point of a bulk crystal, in VASP (4 atoms): 62 s on 16 vCPUs (AMD EPYC).", "RPBE bands of a wire, in VASP (20 atoms): 914 s on 32 vCPUs (AMD EPYC).", "RPBE single point of a bulk crystal, in VASP (4 atoms): 64 s on 16 vCPUs (AMD EPYC).", "PBEsol bands with spin–orbit coupling of a wire, in VASP (20 atoms): 4,618 s on 32 vCPUs (Intel Xeon)."]}